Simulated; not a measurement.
{"formula": "Ti3Nb4V2", "space_group": "P-1", "property": "Bader charges", "method": {"name": "r²SCAN, with Bader's analysis of the density", "program": "our DFT code", "known_error": "In our tests on over 100 crystals, our DFT code's and VASP's mean charges of an element differed by 0.01 e in the median, and by about 0.3 e at most, in perchlorates, where our DFT code's match a calculation with all the electrons."}, "notes": ["Sites are numbered by element in the order of the structure's list, and are given only where an element's atoms differ by 0.05 e or more.", "A Bader charge is not an oxidation state: in a salt it's usually smaller, and in an alloy it also counts how the atoms share the space.", "Our own script averages the atoms' charges, and gives any maximum of the density on a bond between two like atoms of a non-metal or metalloid to those atoms.", "Electrons between the atoms, as in an electride, count as an atom's unless the density has a maximum there.", "The remaining notes are on the crystal's structure and ground state.", "r²SCAN can give a metal moments that are too large, or that the real one lacks, and can choose the wrong order."], "values": {"mean_charges_e": {"Ti": 0.7, "Nb": -0.44, "V": -0.16}, "charges_of_unlike_sites_e": {"Ti1": 0.72, "Ti2": 0.66, "Ti3": 0.72, "Nb1": -0.37, "Nb2": -0.65, "Nb3": -0.38, "Nb4": -0.37, "V1": -0.23, "V2": -0.09}, "mean_basin_volumes_Å3": {"Ti": 13.3, "Nb": 20.2, "V": 16.1}}, "structure": {"cell": {"a": 6.46, "b": 7.017, "c": 7.818, "alpha": 69.55, "beta": 67.38, "gamma": 77.71}, "sites": [["Ti", "2i", 0.0293, 0.238, 0.3142], ["Ti", "2i", 0.1277, 0.1269, 0.6595], ["Ti", "2i", 0.2445, 0.0035, 0.0014], ["Nb", "2i", 0.3042, 0.4424, 0.6708], ["Nb", "2i", 0.3574, 0.8875, 0.3394], ["Nb", "2i", 0.4228, 0.3408, 0.9932], ["Nb", "2i", 0.4668, 0.7791, 0.6744], ["V", "2i", 0.0788, 0.6617, 0.0126], ["V", "2i", 0.194, 0.5544, 0.34]], "relaxed_in": "r²SCAN", "starting_structure": "a calculated one from the Alexandria database"}, "ground_state": {"method": "r²SCAN", "program": "our DFT code", "energy_above_hull_meV_per_atom": 68, "magnetic_order": "antiferromagnetic"}, "run_times": {"this_property": ["Our DFT code, r²SCAN single point with Bader charges (36 atoms, 160 k-points, spin-polarised): 7.9 min on 16 vCPUs (Intel Xeon)."]}}